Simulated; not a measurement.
{"formula": "Mn3Al2Si3O12", "space_group": "Ia-3d", "property": "relaxed structure and ground state", "method": {"name": "optB86b-vdW", "program": "VASP 6.6.1", "in_general": "The crystal is relaxed with density functional theory in VASP, a plane-wave PAW code, using optB86b-vdW, a nonlocal van der Waals functional, with spin. DFT starts from a learned potential's guess (PET-MAD or PET-OMat) where that lies near the starting structure, and from the starting structure too where the guess goes far. A few collinear magnetic orders are tried wherever a moment survives, and the relaxation keeps the starting symmetry unless such an order lowers it. All this is at 0 K, for perfectly ordered crystals, without zero-point energy, spin–orbit coupling or a Hubbard U. VASP gives the energies, forces and stresses, and our own optimiser moves the atoms and the cell, with the stress corrected for the finite cutoff.", "caveats": ["This functional's exchange is a GGA's, which makes a magnetic insulator's gap far too narrow, or closes it. In our test rev-vdW-DF2 gave NiCl₂ 1.0 eV, where HSE06 gave 4.2."]}, "notes": ["This functional's exchange is a GGA's, which makes a magnetic insulator's gap far too narrow, or closes it. In our test rev-vdW-DF2 gave NiCl₂ 1.0 eV, where HSE06 gave 4.2."], "caution": "Some of these results are doubtful; see the notes after them.", "structure": {"cell": {"a": 11.657}, "sites": [["Mn", "24c", 0.125, 0, 0.25], ["Al", "16a", 0, 0, 0], ["Si", "24d", 0.375, 0, 0.25], ["O", "96h", 0.0345, 0.0483, 0.6522]], "relaxed_in": "optB86b-vdW", "starting_structure": "a measured one from the Crystallography Open Database", "before_relaxation": {"space_group": "Ia-3d", "cell": {"a": 11.615}, "sites": [["Mn", "24c", 0.125, 0, 0.25], ["Al", "16a", 0, 0, 0], ["Si", "24d", 0.375, 0, 0.25], ["O", "96h", 0.0348, 0.0479, 0.6523]]}}, "values": {"volume_Å3_per_atom": 9.9, "density_g_per_cm3": 4.15, "formation_energy_eV_per_atom": -2.57, "band_gap_eV": 2.47, "least_direct_gap_eV": 2.47, "magnetic_order": "antiferromagnetic", "net_spin_moment_μB_per_formula_unit": 0.0, "largest_atomic_spin_moment_μB": 4.25}, "measured": ["Measured at 298 K: a = 11.615 Å (Rodehorst et al., American Mineralogist 87, 542, 2002; COD 9002692). The relaxed volume is 1.1% larger. In the measured cell, the relaxed fractional coordinates put every atom within 0.01 Å of its measured place."], "notes_on_the_results": {"notes": ["Relaxed Mn₃Al₂Si₃O₁₂: space group Ia-3d, 80 atoms in the primitive cell, 9.90 Å³ per atom, 4.15 g/cm³", "Neighbours: Mn has 8 O (4 at 2.25 and 4 at 2.41 Å). Al has 6 O at 1.90 Å [AlO₆ octahedron]. Si has 4 O at 1.65 Å [SiO₄ tetrahedron, angles 101 to 114°]. O has 1 Si at 1.65 Å, 1 Al at 1.90 Å (Si–O–Al 133°) and 2 Mn at 2.25 and 2.41 Å. The shortest Mn–Si distance is 2.91 Å, Mn–Al 3.26 Å, Al–Si 3.26 Å, Mn–Mn 3.57 Å and Si–Si 3.57 Å.", "Formation energy: −2.570 eV per atom, from antiferromagnetic γ-Mn (space group I4/mmm, not its usual form), fcc Al (space group Fm-3m), Si (space group Fd-3m) and O₂ molecules.", "Magnetism: antiferromagnetic, with no net moment. Spins are opposed in 2/3 of the Mn–Mn pairs at 3.57 Å. The moments within atomic spheres, whose radii are about 0.4 of each atom's shortest bond and so grow with it, are Mn ±4.24; O ±0.05 and 0.00 μB. A doubled cell would be over our limit of 80 atoms, so spins that are one cell apart were parallel in every start.", "This is the lowest state found from seven collinear starts. On the structure relaxed from parallel spins, rougher runs with fewer k-points give the states these energies in meV per Mn, by the share of Mn–Mn pairs that are opposed: this order (2/3 at 3.57 Å, 1/3 at 5.45 Å and 2/3 at 5.83 Å), −14.0; 2/3 at 3.57 Å, 1/3 at 5.45 Å and all at 5.83 Å, −13.9; half at 3.57 Å, half at 5.45 Å and none at 5.83 Å, −11.6; 2/3 at 3.57 Å, 2/3 at 5.45 Å and none at 5.83 Å, −11.5; parallel, 0. With the full k-points, and relaxed only where that promised a gain, this state lies 14.0 meV per Mn below parallel spins. Relaxing this order promised next to no gain, so its structure is the one to which the parallel start relaxed. The list leaves out further states, from −8.7 up.", "By our own fit to the orders' energies, the Mn–Mn pairs at 3.57 Å favour opposed spins, yet this order has 1/3 of them parallel. So a non-collinear order, which this search leaves out, may be lower.", "Band gap (optB86b-vdW): 2.47 eV, direct, at N."], "on_the_method": {"caveats": ["By our own fit to the orders' energies, the Mn–Mn pairs at 3.57 Å favour opposed spins, yet this order has 1/3 of them parallel. So a non-collinear order, which this search leaves out, may be lower."]}}, "run_times": {"this_calculation": ["The learned potential PET-OMat, first guess at the structure, which DFT may not use (80 atoms): 19 s on 4 vCPUs (Intel Xeon).", "VASP, optB86b-vdW single point, 11 runs (80 atoms, spin-polarised): from 5.7 min (2×2×2 k-mesh, light settings) to 20 min (3×3×3 k-mesh) on 32 vCPUs, summing to 2.0 h.", "The learned potential PET-OMat, finite-difference Hessian to precondition DFT's relaxation (80 atoms): 12 s on 4 vCPUs (AMD EPYC).", "VASP, optB86b-vdW relaxation (80 atoms, 2×2×2 k-mesh, spin-polarised, 3 steps): 24 min on 32 vCPUs (Intel Xeon).", "VASP, optB86b-vdW single point with band energies (80 atoms, 3×3×3 k-mesh, bands at 40 k-points, spin-polarised): 1.9 h on 32 vCPUs (Intel Xeon).", "Together these used 136 vCPU-hours."]}}